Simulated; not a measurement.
{"material": "monolayer arsenene on WSi₂(110)", "family": "contacts to monolayer semiconductors", "design": {"channel": "arsenene", "contact": "WSi2", "face": null}, "system": "monolayer arsenene on WSi₂(110)", "channel": "arsenene", "contact": "WSi₂", "contact_structure": "C11b", "contact_face": "(110)", "method": "One unstrained sheet on a slab of the contact, relaxed in r²SCAN+rVV10 by our DFT code, with 0.1 eV of Gaussian smearing, from a structure that the learned potential PET-MAD had chosen and relaxed. The Fermi level and the electrostatic potential are from r²SCAN+rVV10 single points in our DFT code. The work of separation is from r²SCAN+rVV10 single points on the whole and its two parts, in our DFT code. The free sheet's HSE06 band edges, from our DFT code, with corrections for spin–orbit coupling and the k-mesh from r²SCAN+rVV10 in VASP 6.6.1 (our patched build), are placed by the electrostatic potential at the sheet's innermost atoms. The values are the cells' weighted mean. The sheet can shift the work function even of this contact's underside, so that is taken from a single point on each bare slab, with the contact's atoms left in place, in r²SCAN+rVV10 in our DFT code. The change in the vacuum level is counted from that bare underside too, so it includes any change that the sheet makes by moving the contact's top atoms.", "check_against_measurements": {"summary": "Against published spectra of 18 monolayers on clean conductors (such as those of Bruix et al.), hole barriers were 0.20 eV off (root mean square, and 0.64 at worst), and the change from one channel to another 0.13 eV off, while three monolayer transistors' electron barriers (Xing et al. and Liu et al.) were 0.16 to 0.63 eV under the calculated ones. The change from one contact to another is much less sure: in those spectra it was 0.23 eV off, no better than predicting no change (0.20), and in devices, mostly of thicker flakes that were calculated as one sheet, it was 0.34 eV off against 0.42, a gain that rests on one laboratory's series, with only 5 of 14 large calculated changes measured at half their size or more. One more measured contact gave no result, as its relaxation didn't settle. A later comparison, with one spectrum each of MoSSe, WSSe, PtTe₂, phosphorene, arsenene and PbI₂ (such as that of Sakano et al.), was worse: their hole barriers were 0.38 eV off (0.73 for phosphorene), and a change of channel 0.41 eV, against 0.73 for predicting none. Beyond those, only the dichalcogenides of Mo and W, PtSe₂, InSe and GaSe were compared. The other properties, the metallic compounds and most of the other contacts weren't.", "properties": {"electron barrier": {"bar": "missed, with an error of 0.23 eV in a change of contact in spectra, against 0.20 for predicting no change, though it met the bar in devices and, over all the spectra, for a change of channel", "least_change_taken_as_resolved": "0.45 eV"}, "hole barrier": {"bar": "missed, with an error of 0.23 eV in a change of contact in spectra, against 0.20 for predicting no change, though it met the bar in devices and, over all the spectra, for a change of channel", "least_change_taken_as_resolved": "0.45 eV"}}, "failed": {"a barrier's change between two contacts, against spectra": "an error in a change of 0.23 eV, against a bar of 0.40 and 0.20 for predicting no change, though it beat that against devices"}}, "limits": "This is an ideal, clean and static contact to an undoped sheet, unlike a metal that is evaporated straight onto one. The free sheet's edges are moved rigidly, which leaves out the contact's screening of the gap and the mixing of their states. Barriers read from transistors can be far lower. Only pure Fe, Co and Ni have spin, and no charge density wave is looked for, though a contact's free top layer can relax into one. A thin slab's work function and the change in its vacuum level swing with its thickness, and the sheet can settle differently on each slab. Here the two slabs' changes are 0.01 eV apart (0.3% of the work function).", "caution": "Some of these results are doubtful; see the notes after them.", "definitions": "The electron barrier is the sheet's conduction edge less the Fermi level, and the hole barrier the Fermi level less its valence edge. The spacing is between the two facing planes of atoms. The work of separation parts the two without letting either relax.", "free_sheet": {"structure": "buckled honeycomb", "lattice_A": [3.559, 3.559], "ionisation_energy_eV": 5.683, "electron_affinity_eV": 3.578}, "values": {"electron_barrier_eV": 0.761, "hole_barrier_eV": 1.344, "work_function_of_slab_underside_eV": 4.404, "vacuum_level_change_on_adding_sheet_eV": 0.011, "rigid_work_of_separation_J_per_m2": 1.48, "spacing_between_outer_planes_A": 2.491}, "cells": [{"contact_thickness": "4 planes", "contact_strains": [0.0354, 0.028], "area_A2": 131.66, "weight": 0.5, "values": {"electron_barrier_eV": 0.784, "hole_barrier_eV": 1.321, "work_function_of_slab_underside_eV": 4.441, "vacuum_level_change_on_adding_sheet_eV": 0.004, "rigid_work_of_separation_J_per_m2": 1.476, "spacing_between_outer_planes_A": 2.476}, "largest_force_eV_per_A": 0.037, "structure_from_learned_potential": {"cell_A": [[0.0, 12.33, 0.0], [-10.678, -6.165, 0.0], [0.0, 0.0, 25.104]], "symbols": ["As", "As", "As", "As", "As", "As", "As", "As", "As", "As", "As", "As", "As", "As", "As", "As", "As", "As", "As", "As", "As", "As", "As", "As", "W", "W", "W", "W", "W", "W", "W", "Si", "Si", "Si", "Si", "Si", "Si", "Si", "Si", "Si", "Si", "Si", "Si", "Si", "Si", "W", "W", "W", "W", "W", "W", "W", "Si", "Si", "Si", "Si", "Si", "Si", "Si", "Si", "Si", "Si", "Si", "Si", "Si", "Si", "W", "W", "W", "W", "W", "W", "W", "Si", "Si", "Si", "Si", "Si", "Si", "Si", "Si", "Si", "Si", "Si", "Si", "Si", "Si", "W", "W", "W", "W", "W", "W", "W", "Si", "Si", "Si", "Si", "Si", "Si", "Si", "Si", "Si", "Si", "Si", "Si", "Si", "Si"], "positions_A": [[-13.009, 2.003, 16.173], [-10.979, 3.005, 17.228], [-9.181, 1.749, 16.047], [-7.199, 2.691, 17.224], [-10.854, 5.208, 16.098], [-8.997, 5.702, 17.633], [-12.745, 7.929, 16.481], [-11.026, 9.008, 17.817], [-7.064, 4.949, 16.171], [-5.672, 5.776, 18.09], [-9.094, 7.949, 16.61], [-7.444, 9.016, 18.104], [-11.342, 10.89, 16.137], [-9.366, 11.897, 17.242], [-3.911, 4.93, 16.588], [-2.028, 6.127, 17.638], [-5.618, 7.916, 16.887], [-3.759, 8.956, 18.096], [-7.502, 10.638, 16.17], [-5.904, 11.952, 17.614], [-3.94, 10.884, 16.561], [-2.023, 12.019, 17.73], [-5.332, 13.831, 16.108], [-3.884, 15.046, 17.787], [-0.032, -0.06, 13.701], [-1.463, 4.415, 13.701], [-4.627, 0.935, 13.703], [-7.597, -2.572, 13.705], [-2.996, 8.744, 13.708], [-6.183, 5.269, 13.701], [-9.159, 1.759, 13.613], [-8.117, 7.118, 13.753], [-9.601, -0.87, 13.661], [-2.014, 1.779, 13.86], [-5.037, -1.771, 13.736], [-0.506, 9.625, 13.64], [-3.536, 6.125, 13.736], [-6.637, 2.697, 13.646], [-5.633, 7.903, 13.843], [-7.139, 0.047, 13.689], [-10.183, -3.586, 13.738], [-2.59, -0.871, 13.718], [-8.712, 4.382, 13.704], [-1.0, 6.996, 13.685], [-4.103, 3.556, 13.732], [-9.916, 3.963, 11.469], [-0.763, 2.202, 11.469], [-3.814, -1.321, 11.469], [-6.865, 7.486, 11.469], [-2.288, 6.606, 11.469], [-5.339, 3.082, 11.469], [-8.39, -0.44, 11.469], [-7.362, 4.848, 11.502], [-8.888, -3.079, 11.502], [-1.26, -0.437, 11.502], [-4.311, 8.371, 11.502], [-10.413, 1.325, 11.502], [-2.786, 3.967, 11.502], [-5.837, 0.444, 11.502], [-4.842, 5.721, 11.502], [-6.367, -2.206, 11.502], [-9.418, 6.602, 11.502], [-1.791, 9.244, 11.502], [-7.892, 2.198, 11.502], [-0.265, 4.84, 11.502], [-3.316, 1.317, 11.502], [-9.153, 1.762, 9.289], [0.0, 0.0, 9.289], [-3.051, 8.807, 9.289], [-6.102, 5.284, 9.289], [-1.526, 4.404, 9.289], [-4.576, 0.881, 9.289], [-7.627, -2.642, 9.289], [-6.599, 2.646, 9.234], [-8.125, 7.05, 9.234], [-0.498, 9.692, 9.234], [-3.548, 6.169, 9.234], [-9.65, -0.877, 9.234], [-2.023, 1.765, 9.234], [-5.074, -1.758, 9.234], [-4.079, 3.519, 9.234], [-5.604, 7.923, 9.234], [-8.655, 4.4, 9.234], [-1.028, 7.042, 9.234], [-7.13, -0.004, 9.234], [-10.181, -3.527, 9.234], [-2.553, -0.884, 9.234], [-8.39, -0.44, 7.125], [-9.916, 3.963, 7.125], [-2.288, 6.606, 7.125], [-5.339, 3.082, 7.125], [-0.763, 2.202, 7.125], [-3.814, -1.321, 7.125], [-6.865, 7.486, 7.125], [-5.837, 0.444, 7.0], [-7.362, 4.848, 7.0], [-10.413, 1.325, 7.0], [-2.786, 3.967, 7.0], [-8.888, -3.079, 7.0], [-1.26, -0.437, 7.0], [-4.311, 8.371, 7.0], [-3.316, 1.317, 7.0], [-4.842, 5.721, 7.0], [-7.892, 2.198, 7.0], [-0.265, 4.84, 7.0], [-6.367, -2.206, 7.0], [-9.418, 6.602, 7.0], [-1.791, 9.244, 7.0]]}, "structure_after_dft": {"cell_A": [[0.0, 12.33, 0.0], [-10.678, -6.165, 0.0], [0.0, 0.0, 25.104]], "symbols": ["As", "As", "As", "As", "As", "As", "As", "As", "As", "As", "As", "As", "As", "As", "As", "As", "As", "As", "As", "As", "As", "As", "As", "As", "W", "W", "W", "W", "W", "W", "W", "Si", "Si", "Si", "Si", "Si", "Si", "Si", "Si", "Si", "Si", "Si", "Si", "Si", "Si", "W", "W", "W", "W", "W", "W", "W", "Si", "Si", "Si", "Si", "Si", "Si", "Si", "Si", "Si", "Si", "Si", "Si", "Si", "Si", "W", "W", "W", "W", "W", "W", "W", "Si", "Si", "Si", "Si", "Si", "Si", "Si", "Si", "Si", "Si", "Si", "Si", "Si", "Si", "W", "W", "W", "W", "W", "W", "W", "Si", "Si", "Si", "Si", "Si", "Si", "Si", "Si", "Si", "Si", "Si", "Si", "Si", "Si"], "positions_A": [[-12.994, 2.014, 16.193], [-11.003, 2.999, 17.297], [-9.212, 1.782, 16.108], [-7.276, 2.744, 17.295], [-10.869, 5.184, 16.104], [-9.034, 5.844, 17.587], [-12.771, 7.973, 16.391], [-11.053, 9.024, 17.728], [-7.143, 4.955, 16.157], [-5.652, 5.876, 17.936], [-9.154, 7.982, 16.302], [-7.52, 8.995, 17.912], [-11.333, 10.959, 16.167], [-9.333, 11.953, 17.312], [-3.895, 5.093, 16.384], [-2.065, 6.162, 17.663], [-5.655, 7.986, 16.716], [-3.874, 9.154, 17.874], [-7.525, 10.754, 16.144], [-5.8, 11.931, 17.536], [-3.975, 10.969, 15.978], [-2.159, 12.01, 17.516], [-5.437, 13.912, 16.081], [-3.913, 15.194, 17.59], [-0.027, -0.064, 13.692], [-1.482, 4.445, 13.71], [-4.626, 0.939, 13.704], [-7.62, -2.553, 13.702], [-2.984, 8.749, 13.73], [-6.165, 5.247, 13.712], [-9.158, 1.761, 13.644], [-8.114, 7.125, 13.832], [-9.62, -0.872, 13.699], [-2.027, 1.806, 13.892], [-5.122, -1.814, 13.766], [-0.508, 9.636, 13.679], [-3.54, 6.132, 13.811], [-6.637, 2.703, 13.692], [-5.627, 7.893, 14.036], [-7.138, 0.059, 13.712], [-10.19, -3.583, 13.818], [-2.541, -0.837, 13.744], [-8.704, 4.391, 13.749], [-0.994, 7.006, 13.707], [-4.087, 3.559, 13.741], [-9.916, 3.963, 11.509], [-0.763, 2.202, 11.509], [-3.814, -1.321, 11.509], [-6.865, 7.486, 11.509], [-2.288, 6.606, 11.509], [-5.339, 3.082, 11.509], [-8.39, -0.44, 11.509], [-7.362, 4.848, 11.531], [-8.888, -3.079, 11.531], [-1.26, -0.437, 11.531], [-4.311, 8.371, 11.531], [-10.413, 1.325, 11.531], [-2.786, 3.967, 11.531], [-5.837, 0.444, 11.531], [-4.842, 5.721, 11.531], [-6.367, -2.206, 11.531], [-9.418, 6.602, 11.531], [-1.791, 9.244, 11.531], [-7.892, 2.198, 11.531], [-0.265, 4.84, 11.531], [-3.316, 1.317, 11.531], [-9.153, 1.762, 9.291], [0.0, 0.0, 9.291], [-3.051, 8.807, 9.291], [-6.102, 5.284, 9.291], [-1.526, 4.404, 9.291], [-4.576, 0.881, 9.291], [-7.627, -2.642, 9.291], [-6.599, 2.646, 9.264], [-8.125, 7.05, 9.264], [-0.498, 9.692, 9.264], [-3.548, 6.169, 9.264], [-9.65, -0.877, 9.264], [-2.023, 1.765, 9.264], [-5.074, -1.758, 9.264], [-4.079, 3.519, 9.264], [-5.604, 7.923, 9.264], [-8.655, 4.4, 9.264], [-1.028, 7.042, 9.264], [-7.13, -0.004, 9.264], [-10.181, -3.527, 9.264], [-2.553, -0.884, 9.264], [-8.39, -0.44, 7.165], [-9.916, 3.963, 7.165], [-2.288, 6.606, 7.165], [-5.339, 3.082, 7.165], [-0.763, 2.202, 7.165], [-3.814, -1.321, 7.165], [-6.865, 7.486, 7.165], [-5.837, 0.444, 7.016], [-7.362, 4.848, 7.016], [-10.413, 1.325, 7.016], [-2.786, 3.967, 7.016], [-8.888, -3.079, 7.016], [-1.26, -0.437, 7.016], [-4.311, 8.371, 7.016], [-3.316, 1.317, 7.016], [-4.842, 5.721, 7.016], [-7.892, 2.198, 7.016], [-0.265, 4.84, 7.016], [-6.367, -2.206, 7.016], [-9.418, 6.602, 7.016], [-1.791, 9.244, 7.016]]}}, {"contact_thickness": "5 planes", "contact_strains": [0.0354, 0.028], "area_A2": 131.66, "weight": 0.5, "values": {"electron_barrier_eV": 0.738, "hole_barrier_eV": 1.367, "work_function_of_slab_underside_eV": 4.367, "vacuum_level_change_on_adding_sheet_eV": 0.019, "rigid_work_of_separation_J_per_m2": 1.484, "spacing_between_outer_planes_A": 2.506}, "largest_force_eV_per_A": 0.033, "structure_from_learned_potential": {"cell_A": [[0.0, 12.33, 0.0], [-10.678, -6.165, 0.0], [0.0, 0.0, 27.347]], "symbols": ["As", "As", "As", "As", "As", "As", "As", "As", "As", "As", "As", "As", "As", "As", "As", "As", "As", "As", "As", "As", "As", "As", "As", "As", "W", "W", "W", "W", "W", "W", "W", "Si", "Si", "Si", "Si", "Si", "Si", "Si", "Si", "Si", "Si", "Si", "Si", "Si", "Si", "W", "W", "W", "W", "W", "W", "W", "Si", "Si", "Si", "Si", "Si", "Si", "Si", "Si", "Si", "Si", "Si", "Si", "Si", "Si", "W", "W", "W", "W", "W", "W", "W", "Si", "Si", "Si", "Si", "Si", "Si", "Si", "Si", "Si", "Si", "Si", "Si", "Si", "Si", "W", "W", "W", "W", "W", "W", "W", "Si", "Si", "Si", "Si", "Si", "Si", "Si", "Si", "Si", "Si", "Si", "Si", "Si", "Si", "W", "W", "W", "W", "W", "W", "W", "Si", "Si", "Si", "Si", "Si", "Si", "Si", "Si", "Si", "Si", "Si", "Si", "Si", "Si"], "positions_A": [[-18.845, 0.89, 18.745], [-17.129, 1.98, 20.074], [-15.203, 0.909, 18.863], [-13.547, 1.972, 20.347], [-17.442, 3.849, 18.381], [-15.462, 4.855, 19.483], [-19.113, 7.293, 18.416], [-17.082, 8.293, 19.47], [-13.599, 3.592, 18.412], [-12.003, 4.907, 19.862], [-15.282, 7.038, 18.289], [-13.297, 7.979, 19.465], [-16.951, 10.5, 18.345], [-15.091, 10.988, 19.876], [-10.022, 3.854, 18.832], [-8.1, 4.985, 20.0], [-11.431, 6.783, 18.354], [-9.992, 8.0, 20.042], [-13.157, 10.238, 18.413], [-11.769, 11.07, 20.332], [-10.006, 10.216, 18.841], [-8.124, 11.418, 19.883], [-11.717, 13.209, 19.13], [-9.857, 14.244, 20.345], [-0.051, 0.054, 15.945], [-1.607, 4.389, 15.94], [-4.582, 0.88, 15.854], [-7.564, -2.631, 15.942], [-3.02, 8.878, 15.944], [-6.135, 5.224, 15.943], [-9.099, 1.698, 15.947], [-8.112, 7.064, 16.12], [-9.637, -0.921, 15.992], [-2.06, 1.818, 15.899], [-5.022, -1.751, 15.913], [-0.457, 9.678, 15.992], [-3.539, 6.24, 16.008], [-6.607, 2.58, 15.893], [-5.607, 7.862, 15.992], [-7.102, -0.05, 15.938], [-10.205, -3.489, 15.987], [-2.563, -0.833, 15.942], [-8.694, 4.41, 15.975], [-1.058, 7.022, 16.101], [-4.137, 3.502, 15.957], [-9.916, 3.963, 13.714], [-0.763, 2.202, 13.714], [-3.814, -1.321, 13.714], [-6.865, 7.486, 13.714], [-2.288, 6.606, 13.714], [-5.339, 3.082, 13.714], [-8.39, -0.44, 13.714], [-7.362, 4.848, 13.75], [-8.888, -3.079, 13.75], [-1.26, -0.437, 13.75], [-4.311, 8.371, 13.75], [-10.413, 1.325, 13.75], [-2.786, 3.967, 13.75], [-5.837, 0.444, 13.75], [-4.842, 5.721, 13.75], [-6.367, -2.206, 13.75], [-9.418, 6.602, 13.75], [-1.791, 9.244, 13.75], [-7.892, 2.198, 13.75], [-0.265, 4.84, 13.75], [-3.316, 1.317, 13.75], [-9.153, 1.762, 11.505], [0.0, 0.0, 11.505], [-3.051, 8.807, 11.505], [-6.102, 5.284, 11.505], [-1.526, 4.404, 11.505], [-4.576, 0.881, 11.505], [-7.627, -2.642, 11.505], [-6.599, 2.646, 11.493], [-8.125, 7.05, 11.493], [-0.498, 9.692, 11.493], [-3.548, 6.169, 11.493], [-9.65, -0.877, 11.493], [-2.023, 1.765, 11.493], [-5.074, -1.758, 11.493], [-4.079, 3.519, 11.493], [-5.604, 7.923, 11.493], [-8.655, 4.4, 11.493], [-1.028, 7.042, 11.493], [-7.13, -0.004, 11.493], [-10.181, -3.527, 11.493], [-2.553, -0.884, 11.493], [-8.39, -0.44, 9.295], [-9.916, 3.963, 9.295], [-2.288, 6.606, 9.295], [-5.339, 3.082, 9.295], [-0.763, 2.202, 9.295], [-3.814, -1.321, 9.295], [-6.865, 7.486, 9.295], [-5.837, 0.444, 9.24], [-7.362, 4.848, 9.24], [-10.413, 1.325, 9.24], [-2.786, 3.967, 9.24], [-8.888, -3.079, 9.24], [-1.26, -0.437, 9.24], [-4.311, 8.371, 9.24], [-3.316, 1.317, 9.24], [-4.842, 5.721, 9.24], [-7.892, 2.198, 9.24], [-0.265, 4.84, 9.24], [-6.367, -2.206, 9.24], [-9.418, 6.602, 9.24], [-1.791, 9.244, 9.24], [-7.627, -2.642, 7.133], [-9.153, 1.762, 7.133], [-1.526, 4.404, 7.133], [-4.576, 0.881, 7.133], [0.0, 0.0, 7.133], [-3.051, 8.807, 7.133], [-6.102, 5.284, 7.133], [-5.074, -1.758, 7.0], [-6.599, 2.646, 7.0], [-9.65, -0.877, 7.0], [-2.023, 1.765, 7.0], [-8.125, 7.05, 7.0], [-0.498, 9.692, 7.0], [-3.548, 6.169, 7.0], [-2.553, -0.884, 7.0], [-4.079, 3.519, 7.0], [-7.13, -0.004, 7.0], [-10.181, -3.527, 7.0], [-5.604, 7.923, 7.0], [-8.655, 4.4, 7.0], [-1.028, 7.042, 7.0]]}, "structure_after_dft": {"cell_A": [[0.0, 12.33, 0.0], [-10.678, -6.165, 0.0], [0.0, 0.0, 27.347]], "symbols": ["As", "As", "As", "As", "As", "As", "As", "As", "As", "As", "As", "As", "As", "As", "As", "As", "As", "As", "As", "As", "As", "As", "As", "As", "W", "W", "W", "W", "W", "W", "W", "Si", "Si", "Si", "Si", "Si", "Si", "Si", "Si", "Si", "Si", "Si", "Si", "Si", "Si", "W", "W", "W", "W", "W", "W", "W", "Si", "Si", "Si", "Si", "Si", "Si", "Si", "Si", "Si", "Si", "Si", "Si", "Si", "Si", "W", "W", "W", "W", "W", "W", "W", "Si", "Si", "Si", "Si", "Si", "Si", "Si", "Si", "Si", "Si", "Si", "Si", "Si", "Si", "W", "W", "W", "W", "W", "W", "W", "Si", "Si", "Si", "Si", "Si", "Si", "Si", "Si", "Si", "Si", "Si", "Si", "Si", "Si", "W", "W", "W", "W", "W", "W", "W", "Si", "Si", "Si", "Si", "Si", "Si", "Si", "Si", "Si", "Si", "Si", "Si", "Si", "Si"], "positions_A": [[-18.899, 0.897, 18.618], [-17.18, 1.948, 19.971], [-15.268, 0.919, 18.6], [-13.628, 1.939, 20.193], [-17.469, 3.884, 18.4], [-15.484, 4.889, 19.543], [-19.114, 7.287, 18.424], [-17.12, 8.269, 19.526], [-13.666, 3.675, 18.396], [-12.001, 4.921, 19.838], [-15.332, 7.046, 18.337], [-13.39, 8.011, 19.516], [-16.996, 10.45, 18.32], [-15.165, 11.095, 19.824], [-10.177, 3.838, 18.538], [-8.28, 4.948, 19.79], [-11.534, 6.831, 18.317], [-10.028, 8.13, 19.832], [-13.256, 10.223, 18.388], [-11.781, 11.122, 20.194], [-10.033, 10.356, 18.622], [-8.189, 11.417, 19.896], [-11.778, 13.237, 18.985], [-9.963, 14.306, 20.219], [-0.055, 0.051, 15.941], [-1.598, 4.367, 15.959], [-4.586, 0.88, 15.876], [-7.58, -2.61, 15.95], [-3.032, 8.903, 15.951], [-6.134, 5.226, 15.929], [-9.09, 1.697, 15.967], [-8.127, 7.073, 16.133], [-9.639, -0.916, 16.044], [-2.059, 1.822, 15.93], [-5.039, -1.754, 15.931], [-0.482, 9.676, 16.051], [-3.533, 6.256, 16.06], [-6.618, 2.592, 15.914], [-5.613, 7.859, 16.045], [-7.102, -0.044, 15.944], [-10.199, -3.499, 15.981], [-2.562, -0.827, 15.946], [-8.686, 4.429, 15.988], [-1.056, 7.023, 16.245], [-4.135, 3.509, 15.983], [-9.916, 3.963, 13.74], [-0.763, 2.202, 13.74], [-3.814, -1.321, 13.74], [-6.865, 7.486, 13.74], [-2.288, 6.606, 13.74], [-5.339, 3.082, 13.74], [-8.39, -0.44, 13.74], [-7.362, 4.848, 13.773], [-8.888, -3.079, 13.773], [-1.26, -0.437, 13.773], [-4.311, 8.371, 13.773], [-10.413, 1.325, 13.773], [-2.786, 3.967, 13.773], [-5.837, 0.444, 13.773], [-4.842, 5.721, 13.773], [-6.367, -2.206, 13.773], [-9.418, 6.602, 13.773], [-1.791, 9.244, 13.773], [-7.892, 2.198, 13.773], [-0.265, 4.84, 13.773], [-3.316, 1.317, 13.773], [-9.153, 1.762, 11.516], [0.0, 0.0, 11.516], [-3.051, 8.807, 11.516], [-6.102, 5.284, 11.516], [-1.526, 4.404, 11.516], [-4.576, 0.881, 11.516], [-7.627, -2.642, 11.516], [-6.599, 2.646, 11.515], [-8.125, 7.05, 11.515], [-0.498, 9.692, 11.515], [-3.548, 6.169, 11.515], [-9.65, -0.877, 11.515], [-2.023, 1.765, 11.515], [-5.074, -1.758, 11.515], [-4.079, 3.519, 11.515], [-5.604, 7.923, 11.515], [-8.655, 4.4, 11.515], [-1.028, 7.042, 11.515], [-7.13, -0.004, 11.515], [-10.181, -3.527, 11.515], [-2.553, -0.884, 11.515], [-8.39, -0.44, 9.29], [-9.916, 3.963, 9.29], [-2.288, 6.606, 9.29], [-5.339, 3.082, 9.29], [-0.763, 2.202, 9.29], [-3.814, -1.321, 9.29], [-6.865, 7.486, 9.29], [-5.837, 0.444, 9.26], [-7.362, 4.848, 9.26], [-10.413, 1.325, 9.26], [-2.786, 3.967, 9.26], [-8.888, -3.079, 9.26], [-1.26, -0.437, 9.26], [-4.311, 8.371, 9.26], [-3.316, 1.317, 9.26], [-4.842, 5.721, 9.26], [-7.892, 2.198, 9.26], [-0.265, 4.84, 9.26], [-6.367, -2.206, 9.26], [-9.418, 6.602, 9.26], [-1.791, 9.244, 9.26], [-7.627, -2.642, 7.161], [-9.153, 1.762, 7.161], [-1.526, 4.404, 7.161], [-4.576, 0.881, 7.161], [0.0, 0.0, 7.161], [-3.051, 8.807, 7.161], [-6.102, 5.284, 7.161], [-5.074, -1.758, 7.013], [-6.599, 2.646, 7.013], [-9.65, -0.877, 7.013], [-2.023, 1.765, 7.013], [-8.125, 7.05, 7.013], [-0.498, 9.692, 7.013], [-3.548, 6.169, 7.013], [-2.553, -0.884, 7.013], [-4.079, 3.519, 7.013], [-7.13, -0.004, 7.013], [-10.181, -3.527, 7.013], [-5.604, 7.923, 7.013], [-8.655, 4.4, 7.013], [-1.028, 7.042, 7.013]]}}], "notes_on_the_results": {"notes": ["in the first cell, the atoms of the sheet's lowest plane lie from 2.23 to 2.97 Å over the contact's top plane, and the barriers are means over places that differ by up to 0.35 eV", "in the second cell, the atoms of the sheet's lowest plane lie from 2.33 to 3.00 Å over the contact's top plane, and the barriers are means over places that differ by up to 0.33 eV", "the sheet is chemically bound, by over 1 J/m², so mixed states may lie in its gap, and the barriers only say where the free sheet's edges would lie"]}, "run_times": ["starting structure from the learned potential PET-MAD, 2 runs (108 to 129 atoms): 57 to 76 s each on 16 vCPUs (Intel Xeon).", "r²SCAN+rVV10 relaxation in our DFT code, 2 runs (108 to 129 atoms): 610 to 1,768 s each on 60 vCPUs (AMD EPYC, Intel Xeon).", "r²SCAN+rVV10 single point in our DFT code, 2 runs (108 to 129 atoms): 153 to 325 s each on 60 vCPUs (AMD EPYC, Intel Xeon).", "r²SCAN+rVV10 single points on the whole and its two parts in our DFT code, 2 runs (108 to 129 atoms): 63 to 329 s each on 60 vCPUs (AMD EPYC, Intel Xeon).", "single point in r²SCAN+rVV10, in our DFT code, 2 runs (84 to 105 atoms): 99 to 108 s each on 16 vCPUs (AMD EPYC, Intel Xeon)."]}